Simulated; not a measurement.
{"formula": "PbS3O10", "space_group": "Pbcn", "property": "electric field gradients and quadrupole couplings", "method": {"name": "r²SCAN", "program": "dft", "known_error": "In our tests on 74 crystals, 83 quadrupole couplings of various elements lay typically 10% from the measured ones, and within 25% four times in five, though small ones can be far off."}, "notes": ["The gradients are for atoms at rest. Vzz is the tensor's principal value of largest size. A coupling is the size of eQVzz/h, for the isotope's tabulated quadrupole moment Q (Stone, IAEA, INDC(NDS)-0833, 2021). A site's number counts its element's sites in the structure's order.", "Spin–orbit coupling is left out, which can move the gradients at and beside Pb. In our tests it moved some heavy elements' by next to nothing, and Bi's in Bi₂Se₃ by over half.", "We haven't compared a gradient at Pb with measurement, so the known error doesn't cover it.", "The remaining notes are on the crystal's structure and ground state.", "The gap in r²SCAN is typically 20 to 30% too narrow, by our tests.", "With spin–orbit coupling a gap in r²SCAN is usually too narrow, so it needn't be nearer the real one than the gap without."], "caution": "The crystal's structure or ground state is in some doubt; see the notes after the results.", "values": {"sites": {"Pb": {"Vzz_1e21_V_per_m2": 5.11, "asymmetry": 0.5}, "S1": {"Vzz_1e21_V_per_m2": -7.47, "asymmetry": 0.54, "isotope": "33S", "quadrupole_coupling_size_MHz": 12.5, "highest_NQR_line_MHz": 6.56}, "S2": {"Vzz_1e21_V_per_m2": 9.35, "asymmetry": 0.14, "isotope": "33S", "quadrupole_coupling_size_MHz": 15.7, "highest_NQR_line_MHz": 7.87}, "O1": {"Vzz_1e21_V_per_m2": 12.2, "asymmetry": 0.15, "Vzz_axis": "towards a neighbouring S", "isotope": "17O", "quadrupole_coupling_size_MHz": 7.58, "highest_NQR_line_MHz": 2.26}, "O2": {"Vzz_1e21_V_per_m2": 13.9, "asymmetry": 0.27, "Vzz_axis": "towards a neighbouring S", "isotope": "17O", "quadrupole_coupling_size_MHz": 8.59, "highest_NQR_line_MHz": 2.54}, "O3": {"Vzz_1e21_V_per_m2": 17.2, "asymmetry": 0.59, "Vzz_axis": "at 21° to its shortest bond (to S)", "isotope": "17O", "quadrupole_coupling_size_MHz": 10.6, "highest_NQR_line_MHz": 3.01}, "O4": {"Vzz_1e21_V_per_m2": 13.2, "asymmetry": 0.28, "Vzz_axis": "towards a neighbouring S", "isotope": "17O", "quadrupole_coupling_size_MHz": 8.2, "highest_NQR_line_MHz": 2.42}, "O5": {"Vzz_1e21_V_per_m2": 13.0, "asymmetry": 0.26, "Vzz_axis": "towards a neighbouring S", "isotope": "17O", "quadrupole_coupling_size_MHz": 8.07, "highest_NQR_line_MHz": 2.39}}}, "structure": {"cell": {"a": 11.059, "b": 8.636, "c": 8.049}, "sites": [["Pb", "4c", 0, 0.211, 0.25], ["S", "4c", 0, 0.7857, 0.25], ["S", "8d", 0.1745, 0.4302, 0.597], ["O", "8d", 0.0071, 0.13, 0.9022], ["O", "8d", 0.1037, 0.4292, 0.0992], ["O", "8d", 0.1122, 0.3236, 0.755], ["O", "8d", 0.1608, 0.3368, 0.45], ["O", "8d", 0.2052, 0.0569, 0.1623]], "relaxed_in": "r²SCAN", "starting_structure": "a calculated one from the Materials Project"}, "ground_state": {"method": "r²SCAN", "program": "dft", "energy_above_hull_meV_per_atom": 0, "magnetic_order": "none"}, "notes_on_the_results": {"notes": ["By Löwdin's projections, O2's p orbital along the axis of Vzz holds 1.44 electrons, and the two across it 1.77 each on average; O3's p orbital along the axis of Vzz holds 1.37 electrons, and the two across it 1.78 each on average; O4's p orbital along the axis of Vzz holds 1.44 electrons, and the two across it 1.76 each on average. These counts move charge from anions to cations, so they compare only between sites with like neighbours, and to about 0.03 electron. In our tests such counts followed large changes of a gradient, but not always those of about 10%.", "The remaining notes are on the crystal's structure and ground state.", "The ground state's band edges weren't searched for again with spin–orbit coupling, so its gap with that may be too wide."]}, "run_times": {"this_property": ["r²SCAN single point with electric field gradients (56 atoms, 72 k-points): 21 s on 16 vCPUs (AMD EPYC).", "r²SCAN single point (56 atoms, 72 k-points): 40 s on 16 vCPUs (AMD EPYC).", "Together these used 16 vCPU-minutes."]}}